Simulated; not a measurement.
{"material": "CoSi₂ on Cd₂SeTe(110)", "family": "semiconductors under one contact", "design": {"semiconductor": "Cd2SeTe", "face": "(110)", "contact": "CoSi2"}, "name": "CoSi₂ on Cd₂SeTe(110)", "semiconductor": "Cd2SeTe", "semiconductor_face": "(110)", "contact": "CoSi2", "contact_structure": "fluorite type", "contact_space_group": "Fm-3m", "spin": "none, so any magnetic order is left out", "terminating_element": null, "segregated_element": null, "method": "Periodic cells of alternating semiconductor and contact, each with two interfaces and its own orientation of the contact, which takes the strain. The learned potential PET-MAD chose each cell's endings and arrangement. Our DFT code then relaxed all but the semiconductor's middle in r²SCAN (PAW, 480 eV). A barrier joins r²SCAN's Fermi level to the bulk's HSE06 band edges through the electrostatic potential in that middle, with spin–orbit coupling in the valence edge. It and the interface energy are means of the cell's two interfaces. The interface energy is against the bulk semiconductor and the strained contact, whose strain energy is the learned potential's, at the chemical potentials given, which are in the middle of any range that is left free, and against the pure element for any added atoms. That with no reservoir has each cell at the potentials that favour it least, of those that the two crystals allow with the difference between the two mixed elements held as given. A relaxation has settled once its forces are under 0.12 eV/Å and the next step promises under 0.03 eV, or once they are under 0.35 eV/Å and two steps have gained under 0.03 eV.", "check_against_measurements": {"summary": "The calculated electron barriers were compared with 84 published values, for cleanly laid metals and a few silicides on 16 semiconductors, and their difference between two semiconductors under one contact was 0.42 eV off (root mean square), or 0.38 eV without two partly finished cases. Diamond, SiC, GaN and ZnO were then set aside, as their barriers had been 0.6 to 1.2 eV off in separate checks of changing the contact, and on the other eleven it was 0.30 eV off, against 0.58 eV for predicting none, with barriers that were 0.16 eV too low on average, and nearly 0.4 eV on ZnS, ZnTe and CdTe. The difference between two contacts on one III–V crystal was worse than predicting none, and so was that between two nitrides or other such compounds on Si or Ge. On Ge, counting a later comparison, six of the seven contacts that were calculated under 0.35 eV measure 0.49 to 0.60. The ordered alloys, InAs, GaSb, AlSb, AlP, BP, BAs, BeTe, CdSe, the polar faces of CdS, compound contacts on any of these but Si and Ge, hole barriers, interface energies and the effect of changing the face are unchecked.", "properties": {"electron barrier": {"bar": "missed, with an error in a change of 0.42 eV, against a bar of 0.40 and 1.50 for predicting no change, once two partly finished cases are counted", "least_change_taken_as_resolved": "0.45 eV"}}, "failed": {"a barrier's change between two contacts on one III–V crystal": "an error in a change of 0.22 eV, against a bar of 0.40 and 0.17 for predicting no change", "a barrier's change between two nitrides or other such compounds on Si or Ge": "an error in a change of 0.36 eV, against a bar of 0.40 and 0.26 for predicting no change"}}, "notes": ["every interface is clean and at 0 K; the search lets the outer 3 to 4 Å of each crystal mix, which for a reactive metal can take up most or all of the contact, as that may be only 11 Å thick", "the search is short and can miss the lowest arrangement, and the barriers have no image lowering or band bending", "the k-mesh is shifted to leave out the zone's centre, so states at a band's very edge aren't sampled; a negative barrier means that the Fermi level lies in the band, and its size is rough", "VASP supplied the band edges' small steps from the k-mesh to the true extrema, and the spin–orbit shift", "the two mixed elements' chemical potentials differ as the energies of formation of CdSe and CdTe do, or as nearly as the contact allows", "Cd₂SeTe is an ordered crystal, which stands for the alloy with equal parts", "a parent compound's calculated gap is 0.2 to 0.4 eV too narrow, so this crystal's is probably narrower than the real alloy's"], "caution": "Some of these results are doubtful; see the notes after them.", "electron_barrier_eV": -0.0, "hole_barrier_eV": 1.1, "hse06_band_gap_eV": 1.1, "interface_energy_J_per_m2": null, "interface_energy_with_no_reservoir_J_per_m2": null, "values_are": "means over the cells", "cells_without_a_result": 0, "barrier_standard_error_eV": 0.08, "barrier_standard_error_is": "from the 0.14 eV by which such a contact's cells usually scatter", "chemical_potentials_against_the_elements_eV": {"Cd": -0.55, "Se": -0.95, "Te": -0.55, "Co": -0.62, "Si": -0.31}, "cells": [{"contact_face": "(110)", "contact_strains_percent": [3.7, 3.0], "area_angstrom2": 85.4, "formula": "Cd39Co33Se18Si63Te22", "electron_barrier_eV": -0.1, "hole_barrier_eV": 1.2, "interface_energy_J_per_m2": null, "rough_electron_barriers_at_the_semiconductors_upper_and_lower_faces_from_the_field_in_its_middle_eV": [-0.05, -0.15], "k_mesh": [4, 2, 1], "largest_force_eV_per_angstrom": 0.041, "relaxation_settled": true, "thickest_mixed_layer_angstrom": 0.0, "contact_atoms": 96, "contact_atoms_over_3.6_angstrom_from_the_semiconductors": 69, "structure_from_the_learned_potential": {"lattice_angstrom": [[4.501, 6.324, 0.0], [-9.002, 6.324, 0.0], [-0.74, 2.778, 44.229]], "species": ["Si", "Si", "Si", "Si", "Si", "Si", "Si", "Co", "Co", "Co", "Si", "Co", "Si", "Si", "Si", "Si", "Si", "Co", "Si", "Co", "Co", "Si", "Co", "Te", "Cd", "Cd", "Te", "Cd", "Te", "Te", "Cd", "Se", "Cd", "Se", "Se", "Cd", "Te", "Te", "Te", "Cd", "Cd", "Cd", "Se", "Cd", "Se", "Cd", "Se", "Cd", "Cd", "Te", "Cd", "Te", "Cd", "Te", "Se", "Cd", "Se", "Cd", "Se", "Cd", "Cd", "Te", "Cd", "Te", "Cd", "Te", "Se", "Cd", "Se", "Cd", "Se", "Cd", "Cd", "Te", "Cd", "Te", "Cd", "Te", "Se", "Cd", "Se", "Cd", "Se", "Cd", "Cd", "Cd", "Te", "Cd", "Te", "Te", "Cd", "Se", "Se", "Cd", "Cd", "Se", "Te", "Te", "Te", "Cd", "Cd", "Cd", "Co", "Si", "Co", "Si", "Si", "Co", "Si", "Co", "Co", "Si", "Si", "Si", "Si", "Co", "Co", "Si", "Si", "Si", "Co", "Si", "Si", "Co", "Si", "Si", "Si", "Co", "Co", "Co", "Co", "Si", "Si", "Si", "Si", "Si", "Si", "Si", "Si", "Co", "Co", "Co", "Co", "Si", "Si", "Si", "Si", "Si", "Si", "Si", "Si", "Co", "Co", "Co", "Co", "Si", "Si", "Si", "Si", "Si", "Si", "Si", "Si", "Co", "Co", "Co", "Co", "Si", "Si", "Si", "Si", "Si", "Si", "Si", "Si"], "cartesian_positions_angstrom": [[3.881, 5.811, -17.674], [-2.782, 10.477, -17.674], [1.729, 7.356, -17.647], [-5.023, 7.37, -17.656], [1.656, 2.655, -17.649], [-0.535, 4.212, -17.644], [-0.611, 8.953, -17.624], [-5.073, 4.989, -17.606], [1.682, 5.0, -17.603], [-2.813, 8.139, -17.613], [-2.855, 5.803, -17.612], [-0.579, 1.861, -17.568], [-3.786, 4.083, -15.97], [0.646, 0.976, -15.964], [0.428, 5.842, -15.93], [2.959, 4.162, -15.907], [-4.019, 9.027, -15.895], [-3.978, 11.348, -15.883], [-1.594, 7.34, -15.866], [-6.194, 8.214, -15.862], [0.587, 8.126, -15.858], [-1.753, 2.679, -15.833], [-1.692, 4.979, -15.766], [-6.064, 5.68, -15.335], [-0.216, 4.421, -13.707], [4.025, 5.879, -13.652], [1.584, 2.204, -13.616], [-3.232, 5.443, -13.629], [-2.85, 8.263, -13.609], [1.808, 7.711, -13.595], [-2.217, 9.876, -11.34], [-4.388, 4.804, -11.306], [-2.338, 3.068, -11.235], [-4.543, 11.218, -11.216], [-0.119, 4.619, -11.058], [2.285, 3.385, -11.036], [-2.242, 8.056, -9.14], [-6.696, 7.857, -8.972], [2.201, 7.832, -8.945], [-4.383, 6.25, -9.004], [-0.11, 6.254, -8.914], [-4.495, 12.587, -8.893], [-4.489, 4.764, -6.778], [-2.231, 9.581, -6.753], [-4.496, 11.041, -6.73], [2.246, 3.263, -6.734], [-0.024, 4.72, -6.738], [-2.274, 3.267, -6.731], [-4.501, 6.213, -4.5], [-2.25, 7.905, -4.5], [-4.501, 12.537, -4.5], [-6.751, 7.905, -4.5], [0.0, 6.213, -4.5], [2.25, 7.905, -4.5], [-4.501, 4.744, -2.25], [-2.25, 9.598, -2.25], [-4.501, 11.068, -2.25], [2.25, 3.273, -2.25], [0.0, 4.744, -2.25], [-2.25, 3.273, -2.25], [-4.501, 6.213, 0.0], [-2.25, 7.905, 0.0], [-4.501, 12.537, 0.0], [-6.751, 7.905, 0.0], [0.0, 6.213, 0.0], [2.25, 7.905, 0.0], [-4.501, 4.744, 2.25], [-2.25, 9.598, 2.25], [-4.501, 11.068, 2.25], [2.25, 3.273, 2.25], [0.0, 4.744, 2.25], [-2.25, 3.273, 2.25], [-4.501, 6.213, 4.5], [-2.25, 7.905, 4.5], [-4.501, 12.537, 4.5], [-6.751, 7.905, 4.5], [0.0, 6.213, 4.5], [2.25, 7.905, 4.5], [-4.467, 4.768, 6.786], [-2.218, 9.604, 6.739], [-4.499, 11.055, 6.732], [2.26, 3.269, 6.726], [-0.002, 4.721, 6.742], [-2.258, 3.246, 6.757], [4.459, 6.286, 8.898], [-0.018, 6.265, 8.906], [-6.696, 7.805, 8.912], [-4.356, 6.236, 9.034], [-2.283, 1.617, 9.07], [-2.192, 8.026, 9.08], [2.238, 3.345, 10.943], [-4.514, 11.066, 11.114], [-0.038, 4.704, 11.144], [-2.134, 9.897, 11.216], [-2.312, 3.242, 11.388], [-4.369, 4.977, 11.435], [-7.104, 8.033, 13.42], [-1.846, 8.142, 13.45], [2.174, 7.526, 13.503], [-4.718, 11.87, 13.62], [0.098, 3.959, 13.711], [-4.118, 6.328, 13.794], [-5.705, 7.742, 15.586], [-3.533, 3.877, 15.721], [-1.336, 9.358, 15.73], [-5.841, 5.417, 15.752], [-3.633, 8.634, 15.765], [-1.367, 4.658, 15.755], [-5.632, 10.101, 15.742], [0.866, 7.833, 15.761], [-3.501, 10.923, 15.766], [-1.475, 2.388, 15.754], [0.778, 5.508, 15.806], [-7.888, 6.866, 15.797], [-1.232, 6.905, 15.866], [-0.168, 1.467, 17.368], [2.084, 4.616, 17.432], [-6.928, 8.588, 17.454], [2.112, 6.989, 17.49], [-4.673, 6.956, 17.511], [-2.46, 7.791, 17.529], [-4.722, 11.745, 17.523], [-0.123, 3.821, 17.51], [-4.751, 4.565, 17.563], [-2.552, 5.425, 17.549], [-0.177, 8.555, 17.631], [-2.466, 10.152, 17.652], [-5.842, 7.789, 19.321], [-1.307, 4.602, 19.328], [-3.614, 10.974, 19.399], [0.984, 7.743, 19.373], [-8.051, 6.995, 19.315], [-3.493, 3.777, 19.367], [-5.801, 10.138, 19.337], [-1.247, 6.938, 19.356], [0.916, 5.407, 19.328], [-3.65, 8.612, 19.364], [-1.319, 2.255, 19.312], [-5.899, 5.459, 19.371], [-4.691, 4.614, 21.148], [-0.19, 1.464, 21.159], [-2.442, 7.776, 21.14], [2.048, 4.61, 21.171], [-2.375, 10.11, 21.164], [2.135, 6.942, 21.18], [-4.641, 6.956, 21.148], [-0.139, 3.797, 21.156], [-6.999, 8.604, 21.153], [-2.494, 5.438, 21.152], [-4.778, 11.785, 21.186], [-0.248, 8.603, 21.156], [0.928, 7.782, 22.964], [-3.563, 10.938, 22.957], [-1.325, 4.622, 22.967], [-5.81, 7.773, 22.962], [-1.265, 6.959, 22.96], [-5.746, 10.1, 22.963], [-3.507, 3.794, 22.959], [-7.992, 6.951, 22.958], [-5.872, 5.442, 22.965], [-1.386, 2.294, 22.955], [-3.619, 8.6, 22.962], [0.856, 5.454, 22.957], [2.049, 4.62, 24.747], [-2.444, 7.777, 24.768], [-0.193, 1.459, 24.744], [-4.683, 4.613, 24.766], [-0.148, 3.807, 24.779], [-4.653, 6.968, 24.792], [2.111, 6.961, 24.765], [-2.382, 10.117, 24.772], [-0.24, 8.6, 24.772], [-4.736, 11.756, 24.768], [-2.49, 5.441, 24.779], [-6.984, 8.598, 24.784]]}, "structure_relaxed_in_r2scan": {"lattice_angstrom": [[4.501, 6.324, 0.0], [-9.002, 6.324, 0.0], [-0.76, 2.783, 44.236]], "species": ["Si", "Si", "Si", "Si", "Si", "Si", "Si", "Co", "Co", "Co", "Si", "Co", "Si", "Si", "Si", "Si", "Si", "Co", "Si", "Co", "Co", "Si", "Co", "Te", "Cd", "Cd", "Te", "Cd", "Te", "Te", "Cd", "Se", "Cd", "Se", "Se", "Cd", "Te", "Te", "Te", "Cd", "Cd", "Cd", "Se", "Cd", "Se", "Cd", "Se", "Cd", "Cd", "Te", "Cd", "Te", "Cd", "Te", "Se", "Cd", "Se", "Cd", "Se", "Cd", "Cd", "Te", "Cd", "Te", "Cd", "Te", "Se", "Cd", "Se", "Cd", "Se", "Cd", "Cd", "Te", "Cd", "Te", "Cd", "Te", "Se", "Cd", "Se", "Cd", "Se", "Cd", "Cd", "Cd", "Te", "Cd", "Te", "Te", "Cd", "Se", "Se", "Cd", "Cd", "Se", "Te", "Te", "Te", "Cd", "Cd", "Cd", "Co", "Si", "Co", "Si", "Si", "Co", "Si", "Co", "Co", "Si", "Si", "Si", "Si", "Co", "Co", "Si", "Si", "Si", "Co", "Si", "Si", "Co", "Si", "Si", "Si", "Co", "Co", "Co", "Co", "Si", "Si", "Si", "Si", "Si", "Si", "Si", "Si", "Co", "Co", "Co", "Co", "Si", "Si", "Si", "Si", "Si", "Si", "Si", "Si", "Co", "Co", "Co", "Co", "Si", "Si", "Si", "Si", "Si", "Si", "Si", "Si", "Co", "Co", "Co", "Co", "Si", "Si", "Si", "Si", "Si", "Si", "Si", "Si"], "cartesian_positions_angstrom": [[3.879, 5.803, -17.681], [-2.783, 10.482, -17.663], [1.723, 7.358, -17.663], [-5.03, 7.36, -17.638], [1.651, 2.652, -17.645], [-0.555, 4.207, -17.645], [-0.6, 8.94, -17.634], [-5.068, 4.984, -17.608], [1.67, 4.996, -17.559], [-2.815, 8.143, -17.602], [-2.845, 5.797, -17.625], [-0.576, 1.85, -17.564], [-3.779, 4.07, -15.973], [0.68, 0.94, -15.995], [0.393, 5.855, -15.934], [2.98, 4.135, -15.916], [-4.021, 9.012, -15.888], [-3.981, 11.338, -15.888], [-1.591, 7.344, -15.862], [-6.209, 8.204, -15.855], [0.594, 8.117, -15.858], [-1.763, 2.676, -15.848], [-1.692, 4.986, -15.764], [-6.057, 5.65, -15.335], [-0.238, 4.356, -13.717], [4.017, 5.892, -13.664], [1.609, 2.19, -13.581], [-3.275, 5.415, -13.647], [-2.836, 8.248, -13.625], [1.809, 7.736, -13.591], [-2.214, 9.86, -11.352], [-4.403, 4.809, -11.274], [-2.335, 3.096, -11.221], [-4.521, 11.213, -11.202], [-0.111, 4.615, -11.031], [2.3, 3.398, -11.063], [-2.246, 8.05, -9.128], [-6.705, 7.866, -8.974], [2.191, 7.817, -8.946], [-4.399, 6.25, -8.996], [-0.124, 6.229, -8.917], [-4.495, 12.575, -8.902], [-4.487, 4.764, -6.764], [-2.231, 9.589, -6.767], [-4.494, 11.047, -6.718], [2.248, 3.272, -6.75], [-0.022, 4.719, -6.718], [-2.271, 3.265, -6.752], [-4.501, 6.213, -4.5], [-2.25, 7.905, -4.5], [-4.501, 12.537, -4.5], [-6.751, 7.905, -4.5], [0.0, 6.213, -4.5], [2.25, 7.905, -4.5], [-4.501, 4.744, -2.25], [-2.25, 9.598, -2.25], [-4.501, 11.068, -2.25], [2.25, 3.273, -2.25], [0.0, 4.744, -2.25], [-2.25, 3.273, -2.25], [-4.501, 6.213, 0.0], [-2.25, 7.905, 0.0], [-4.501, 12.537, 0.0], [-6.751, 7.905, 0.0], [0.0, 6.213, 0.0], [2.25, 7.905, 0.0], [-4.501, 4.744, 2.25], [-2.25, 9.598, 2.25], [-4.501, 11.068, 2.25], [2.25, 3.273, 2.25], [0.0, 4.744, 2.25], [-2.25, 3.273, 2.25], [-4.501, 6.213, 4.5], [-2.25, 7.905, 4.5], [-4.501, 12.537, 4.5], [-6.751, 7.905, 4.5], [0.0, 6.213, 4.5], [2.25, 7.905, 4.5], [-4.46, 4.779, 6.778], [-2.206, 9.61, 6.752], [-4.489, 11.054, 6.714], [2.262, 3.282, 6.735], [-0.001, 4.725, 6.731], [-2.258, 3.259, 6.765], [4.472, 6.285, 8.884], [-0.033, 6.248, 8.923], [-6.679, 7.802, 8.899], [-4.333, 6.232, 9.054], [-2.285, 1.597, 9.043], [-2.179, 8.043, 9.083], [2.251, 3.339, 10.943], [-4.511, 11.076, 11.072], [-0.047, 4.65, 11.099], [-2.123, 9.945, 11.233], [-2.355, 3.231, 11.36], [-4.342, 5.005, 11.436], [-7.036, 8.13, 13.468], [-1.715, 8.18, 13.387], [2.201, 7.549, 13.505], [-4.669, 11.871, 13.608], [0.044, 3.962, 13.704], [-3.789, 6.143, 13.985], [-5.635, 7.691, 15.614], [-3.556, 3.835, 15.747], [-1.342, 9.333, 15.709], [-5.86, 5.391, 15.743], [-3.599, 8.646, 15.758], [-1.448, 4.71, 15.704], [-5.61, 10.051, 15.752], [0.871, 7.814, 15.774], [-3.534, 10.942, 15.769], [-1.492, 2.39, 15.752], [0.727, 5.513, 15.797], [-7.859, 6.88, 15.793], [-1.239, 6.941, 15.868], [-0.159, 1.491, 17.349], [2.056, 4.59, 17.362], [-6.903, 8.559, 17.439], [2.118, 6.977, 17.488], [-4.673, 6.941, 17.549], [-2.454, 7.796, 17.565], [-4.737, 11.758, 17.528], [-0.184, 3.848, 17.486], [-4.767, 4.557, 17.579], [-2.56, 5.415, 17.573], [-0.191, 8.556, 17.623], [-2.487, 10.163, 17.636], [-5.852, 7.796, 19.328], [-1.312, 4.601, 19.331], [-3.65, 10.988, 19.396], [0.994, 7.727, 19.35], [-8.072, 7.014, 19.299], [-3.481, 3.754, 19.372], [-5.839, 10.144, 19.311], [-1.231, 6.924, 19.365], [0.914, 5.391, 19.297], [-3.677, 8.632, 19.366], [-1.315, 2.25, 19.29], [-5.934, 5.469, 19.369], [-4.702, 4.612, 21.132], [-0.209, 1.464, 21.162], [-2.45, 7.774, 21.129], [2.035, 4.618, 21.168], [-2.395, 10.111, 21.156], [2.105, 6.952, 21.185], [-4.657, 6.955, 21.149], [-0.156, 3.799, 21.157], [-7.015, 8.606, 21.157], [-2.501, 5.434, 21.152], [-4.797, 11.791, 21.19], [-0.233, 8.586, 21.146], [0.918, 7.782, 22.984], [-3.574, 10.938, 22.952], [-1.338, 4.626, 22.97], [-5.824, 7.778, 22.966], [-1.286, 6.965, 22.965], [-5.771, 10.106, 22.972], [-3.536, 3.798, 22.96], [-8.01, 6.954, 22.967], [-5.875, 5.435, 22.966], [-1.395, 2.297, 22.957], [-3.625, 8.598, 22.965], [0.85, 5.448, 22.966], [2.039, 4.626, 24.776], [-2.458, 7.78, 24.781], [-0.214, 1.459, 24.763], [-4.702, 4.612, 24.776], [-0.168, 3.812, 24.788], [-4.666, 6.966, 24.792], [2.086, 6.961, 24.792], [-2.41, 10.121, 24.783], [-0.255, 8.598, 24.797], [-4.751, 11.756, 24.78], [-2.496, 5.435, 24.79], [-7.006, 8.6, 24.793]]}}, {"contact_face": "(100)", "contact_strains_percent": [3.3, -2.5], "area_angstrom2": 85.4, "formula": "Cd38Co37Se20Si60Te22", "electron_barrier_eV": 0.15, "hole_barrier_eV": 0.95, "interface_energy_J_per_m2": null, "k_mesh": [4, 2, 1], "largest_force_eV_per_angstrom": 0.08, "relaxation_settled": true, "thickest_mixed_layer_angstrom": 0.0, "contact_atoms": 97, "contact_atoms_over_3.6_angstrom_from_the_semiconductors": 64, "structure_from_the_learned_potential": {"lattice_angstrom": [[4.501, 6.324, 0.0], [-9.002, 6.324, 0.0], [5.33, -1.877, 44.321]], "species": ["Co", "Co", "Co", "Co", "Co", "Co", "Si", "Si", "Si", "Si", "Si", "Si", "Si", "Si", "Si", "Si", "Si", "Si", "Co", "Co", "Co", "Co", "Co", "Co", "Cd", "Se", "Se", "Te", "Te", "Te", "Cd", "Cd", "Se", "Cd", "Cd", "Cd", "Se", "Se", "Te", "Cd", "Te", "Te", "Cd", "Cd", "Se", "Cd", "Se", "Cd", "Se", "Cd", "Cd", "Te", "Cd", "Te", "Cd", "Te", "Se", "Cd", "Se", "Cd", "Se", "Cd", "Cd", "Te", "Cd", "Te", "Cd", "Te", "Se", "Cd", "Se", "Cd", "Se", "Cd", "Cd", "Te", "Cd", "Te", "Cd", "Te", "Se", "Cd", "Se", "Cd", "Se", "Cd", "Cd", "Cd", "Cd", "Te", "Te", "Te", "Cd", "Cd", "Cd", "Se", "Se", "Se", "Cd", "Te", "Cd", "Te", "Te", "Te", "Co", "Co", "Co", "Co", "Co", "Co", "Co", "Si", "Si", "Si", "Si", "Si", "Si", "Si", "Si", "Si", "Si", "Si", "Si", "Co", "Co", "Co", "Co", "Co", "Co", "Si", "Si", "Si", "Si", "Si", "Si", "Si", "Si", "Si", "Si", "Si", "Si", "Co", "Co", "Co", "Co", "Co", "Co", "Si", "Si", "Si", "Si", "Si", "Si", "Si", "Si", "Si", "Si", "Si", "Si", "Co", "Co", "Co", "Co", "Co", "Co", "Si", "Si", "Si", "Si", "Si", "Si", "Si", "Si", "Si", "Si", "Si", "Si"], "cartesian_positions_angstrom": [[-4.536, 5.549, -18.186], [-7.557, 7.636, -18.162], [-1.534, 3.452, -18.14], [-2.291, 8.702, -18.088], [-5.304, 10.796, -18.078], [0.702, 6.598, -18.046], [-2.681, 1.915, -16.877], [-6.414, 9.164, -16.885], [-5.608, 3.977, -16.844], [-3.462, 7.112, -16.829], [-8.684, 6.1, -16.808], [-0.41, 4.984, -16.758], [-3.024, 4.533, -16.77], [-3.832, 9.682, -16.767], [-6.07, 6.552, -16.771], [-0.051, 2.362, -16.749], [2.195, 5.505, -16.726], [-0.788, 7.699, -16.711], [-2.7, 11.244, -15.574], [3.225, 7.161, -15.506], [-1.943, 6.136, -15.483], [1.176, 3.838, -15.475], [-4.107, 2.976, -15.446], [-4.99, 8.115, -15.449], [-4.539, 5.57, -14.225], [-3.648, 9.667, -14.2], [2.232, 5.514, -14.135], [-2.055, 2.735, -13.906], [-1.046, 7.884, -13.829], [-6.941, 8.299, -13.719], [-0.421, 5.125, -13.451], [-8.624, 6.051, -13.405], [-4.537, 4.868, -11.475], [-2.187, 9.632, -11.341], [2.381, 3.326, -11.246], [-2.452, 3.203, -11.117], [-4.407, 11.151, -11.067], [-0.046, 4.507, -10.936], [-2.27, 7.905, -9.125], [-4.524, 6.181, -9.094], [-6.7, 7.941, -9.005], [2.19, 7.844, -8.942], [-0.062, 6.194, -8.898], [-8.954, 6.305, -8.854], [-4.525, 4.761, -6.8], [-2.242, 9.544, -6.797], [-4.48, 11.05, -6.714], [2.264, 3.273, -6.735], [-0.024, 4.7, -6.699], [-2.3, 3.278, -6.733], [-4.501, 6.213, -4.5], [-2.25, 7.905, -4.5], [-4.501, 12.537, -4.5], [-6.751, 7.905, -4.5], [0.0, 6.213, -4.5], [2.25, 7.905, -4.5], [-4.501, 4.744, -2.25], [-2.25, 9.598, -2.25], [-4.501, 11.068, -2.25], [2.25, 3.273, -2.25], [0.0, 4.744, -2.25], [-2.25, 3.273, -2.25], [-4.501, 6.213, 0.0], [-2.25, 7.905, 0.0], [-4.501, 12.537, 0.0], [-6.751, 7.905, 0.0], [0.0, 6.213, 0.0], [2.25, 7.905, 0.0], [-4.501, 4.744, 2.25], [-2.25, 9.598, 2.25], [-4.501, 11.068, 2.25], [2.25, 3.273, 2.25], [0.0, 4.744, 2.25], [-2.25, 3.273, 2.25], [-4.501, 6.213, 4.5], [-2.25, 7.905, 4.5], [-4.501, 12.537, 4.5], [-6.751, 7.905, 4.5], [0.0, 6.213, 4.5], [2.25, 7.905, 4.5], [-4.502, 4.738, 6.73], [-2.25, 9.583, 6.756], [-4.508, 11.058, 6.742], [2.232, 3.278, 6.745], [-0.036, 4.731, 6.752], [-2.275, 3.242, 6.761], [-4.509, 12.57, 8.956], [-0.105, 6.226, 8.977], [-4.462, 6.193, 8.966], [2.19, 7.84, 8.994], [-6.736, 7.88, 8.977], [-2.28, 7.982, 9.073], [-2.169, 9.921, 11.093], [2.24, 3.311, 11.118], [-2.433, 3.267, 11.139], [-0.101, 4.652, 11.17], [-4.538, 11.158, 11.23], [-4.428, 4.954, 11.274], [-0.708, 4.776, 13.736], [1.835, 8.113, 13.747], [-5.006, 11.515, 13.888], [-6.744, 9.034, 13.933], [-3.428, 7.045, 13.978], [-1.801, 9.578, 14.02], [0.113, 8.923, 15.545], [-5.236, 7.843, 15.583], [3.023, 6.9, 15.646], [-2.203, 5.729, 15.654], [-2.976, 11.008, 15.664], [0.747, 3.655, 15.677], [-1.846, 3.132, 15.713], [-1.073, 7.358, 16.787], [1.928, 5.253, 16.818], [-6.357, 6.302, 16.841], [-4.124, 9.437, 16.843], [-3.426, 4.234, 16.853], [-0.27, 2.044, 16.907], [-4.476, 12.11, 16.928], [-3.715, 6.837, 16.936], [-1.428, 9.974, 16.951], [-6.701, 8.937, 16.972], [-0.658, 4.784, 17.002], [1.498, 7.85, 17.024], [-2.575, 8.408, 18.206], [-1.849, 3.156, 18.247], [-4.842, 5.251, 18.243], [-5.591, 10.516, 18.246], [0.418, 6.325, 18.277], [-7.828, 7.365, 18.277], [-4.465, 12.096, 19.514], [-1.464, 9.985, 19.516], [1.55, 7.912, 19.552], [-6.701, 8.948, 19.538], [-3.704, 6.842, 19.513], [-0.717, 4.724, 19.544], [1.919, 5.25, 19.608], [-4.077, 9.46, 19.59], [-1.098, 7.367, 19.611], [-0.346, 2.1, 19.615], [-6.329, 6.301, 19.61], [-3.336, 4.202, 19.618], [-5.203, 7.879, 20.892], [-2.223, 5.784, 20.9], [0.787, 3.669, 20.9], [-2.958, 11.042, 20.88], [0.028, 8.948, 20.896], [3.044, 6.832, 20.891], [-4.079, 9.468, 22.167], [-1.092, 7.368, 22.183], [1.924, 5.252, 22.182], [-6.334, 6.3, 22.174], [-3.345, 4.202, 22.187], [-0.334, 2.087, 22.187], [-6.703, 8.938, 22.262], [-3.716, 6.832, 22.279], [-0.718, 4.723, 22.264], [-4.454, 12.098, 22.257], [-1.469, 9.996, 22.271], [1.536, 7.884, 22.256], [-4.853, 5.243, 23.562], [-1.852, 3.132, 23.547], [-7.834, 7.344, 23.545], [-2.593, 8.424, 23.56], [0.414, 6.308, 23.54], [-5.567, 10.521, 23.546], [-3.717, 6.834, 24.838], [-0.717, 4.721, 24.819], [-6.7, 8.939, 24.819], [-1.471, 9.995, 24.852], [1.537, 7.88, 24.832], [-4.453, 12.098, 24.844], [-6.345, 6.301, 24.926], [-3.357, 4.173, 24.928], [-0.338, 2.075, 24.91], [-4.078, 9.479, 24.95], [-1.092, 7.35, 24.905], [1.924, 5.256, 24.907]]}, "structure_relaxed_in_r2scan": {"lattice_angstrom": [[4.501, 6.324, 0.0], [-9.002, 6.324, 0.0], [5.337, -1.85, 44.323]], "species": ["Co", "Co", "Co", "Co", "Co", "Co", "Si", "Si", "Si", "Si", "Si", "Si", "Si", "Si", "Si", "Si", "Si", "Si", "Co", "Co", "Co", "Co", "Co", "Co", "Cd", "Se", "Se", "Te", "Te", "Te", "Cd", "Cd", "Se", "Cd", "Cd", "Cd", "Se", "Se", "Te", "Cd", "Te", "Te", "Cd", "Cd", "Se", "Cd", "Se", "Cd", "Se", "Cd", "Cd", "Te", "Cd", "Te", "Cd", "Te", "Se", "Cd", "Se", "Cd", "Se", "Cd", "Cd", "Te", "Cd", "Te", "Cd", "Te", "Se", "Cd", "Se", "Cd", "Se", "Cd", "Cd", "Te", "Cd", "Te", "Cd", "Te", "Se", "Cd", "Se", "Cd", "Se", "Cd", "Cd", "Cd", "Cd", "Te", "Te", "Te", "Cd", "Cd", "Cd", "Se", "Se", "Se", "Cd", "Te", "Cd", "Te", "Te", "Te", "Co", "Co", "Co", "Co", "Co", "Co", "Co", "Si", "Si", "Si", "Si", "Si", "Si", "Si", "Si", "Si", "Si", "Si", "Si", "Co", "Co", "Co", "Co", "Co", "Co", "Si", "Si", "Si", "Si", "Si", "Si", "Si", "Si", "Si", "Si", "Si", "Si", "Co", "Co", "Co", "Co", "Co", "Co", "Si", "Si", "Si", "Si", "Si", "Si", "Si", "Si", "Si", "Si", "Si", "Si", "Co", "Co", "Co", "Co", "Co", "Co", "Si", "Si", "Si", "Si", "Si", "Si", "Si", "Si", "Si", "Si", "Si", "Si"], "cartesian_positions_angstrom": [[-4.52, 5.535, -18.191], [-7.55, 7.622, -18.145], [-1.521, 3.427, -18.119], [-2.275, 8.692, -18.076], [-5.29, 10.777, -18.059], [0.701, 6.588, -18.028], [-2.674, 1.891, -16.878], [-6.404, 9.149, -16.884], [-5.586, 3.966, -16.849], [-3.466, 7.101, -16.836], [-8.69, 6.096, -16.788], [-0.387, 4.946, -16.747], [-3.009, 4.529, -16.772], [-3.823, 9.658, -16.753], [-6.058, 6.533, -16.767], [-0.035, 2.346, -16.716], [2.204, 5.493, -16.717], [-0.771, 7.708, -16.7], [-2.68, 11.22, -15.563], [3.211, 7.159, -15.486], [-1.924, 6.148, -15.493], [1.218, 3.807, -15.454], [-4.071, 2.969, -15.44], [-4.993, 8.105, -15.445], [-4.534, 5.535, -14.244], [-3.615, 9.657, -14.179], [2.217, 5.507, -14.134], [-2.043, 2.711, -13.879], [-1.061, 7.866, -13.845], [-6.933, 8.305, -13.726], [-0.432, 5.089, -13.503], [-8.624, 6.043, -13.485], [-4.54, 4.889, -11.424], [-2.206, 9.685, -11.347], [2.363, 3.379, -11.259], [-2.471, 3.229, -11.092], [-4.421, 11.19, -11.068], [-0.071, 4.52, -10.942], [-2.282, 7.922, -9.134], [-4.535, 6.194, -9.063], [-6.708, 7.965, -9.019], [2.181, 7.836, -8.931], [-0.082, 6.191, -8.903], [-8.953, 6.306, -8.848], [-4.527, 4.76, -6.786], [-2.247, 9.552, -6.805], [-4.482, 11.053, -6.706], [2.258, 3.284, -6.745], [-0.028, 4.705, -6.692], [-2.298, 3.283, -6.739], [-4.501, 6.213, -4.5], [-2.25, 7.905, -4.5], [-4.501, 12.537, -4.5], [-6.751, 7.905, -4.5], [0.0, 6.213, -4.5], [2.25, 7.905, -4.5], [-4.501, 4.744, -2.25], [-2.25, 9.598, -2.25], [-4.501, 11.068, -2.25], [2.25, 3.273, -2.25], [0.0, 4.744, -2.25], [-2.25, 3.273, -2.25], [-4.501, 6.213, 0.0], [-2.25, 7.905, 0.0], [-4.501, 12.537, 0.0], [-6.751, 7.905, 0.0], [0.0, 6.213, 0.0], [2.25, 7.905, 0.0], [-4.501, 4.744, 2.25], [-2.25, 9.598, 2.25], [-4.501, 11.068, 2.25], [2.25, 3.273, 2.25], [0.0, 4.744, 2.25], [-2.25, 3.273, 2.25], [-4.501, 6.213, 4.5], [-2.25, 7.905, 4.5], [-4.501, 12.537, 4.5], [-6.751, 7.905, 4.5], [0.0, 6.213, 4.5], [2.25, 7.905, 4.5], [-4.506, 4.732, 6.712], [-2.266, 9.592, 6.766], [-4.527, 11.055, 6.753], [2.216, 3.269, 6.768], [-0.044, 4.736, 6.749], [-2.273, 3.248, 6.766], [-4.554, 12.49, 9.03], [-0.126, 6.234, 8.974], [-4.492, 6.206, 8.935], [2.18, 7.827, 8.984], [-6.795, 7.853, 8.989], [-2.306, 7.995, 9.086], [-2.247, 9.962, 11.108], [2.216, 3.252, 11.179], [-2.479, 3.279, 11.124], [-0.124, 4.633, 11.144], [-4.625, 11.137, 11.352], [-4.481, 4.962, 11.228], [-0.682, 4.738, 13.722], [1.846, 8.149, 13.718], [-5.339, 11.06, 14.153], [-7.054, 8.546, 13.878], [-3.41, 7.008, 14.017], [-1.779, 9.602, 14.025], [0.138, 8.949, 15.5], [-5.25, 7.903, 15.558], [3.068, 6.897, 15.596], [-2.179, 5.698, 15.646], [-2.995, 11.038, 15.626], [0.84, 3.685, 15.645], [-1.819, 3.144, 15.685], [-1.046, 7.369, 16.76], [1.966, 5.278, 16.841], [-6.336, 6.32, 16.839], [-4.096, 9.462, 16.854], [-3.422, 4.216, 16.848], [-0.239, 2.074, 16.892], [-4.455, 12.136, 16.949], [-3.705, 6.864, 16.895], [-1.428, 9.987, 16.905], [-6.67, 8.963, 16.987], [-0.605, 4.756, 16.972], [1.531, 7.853, 16.984], [-2.547, 8.415, 18.163], [-1.829, 3.157, 18.199], [-4.826, 5.269, 18.192], [-5.559, 10.539, 18.244], [0.428, 6.344, 18.238], [-7.802, 7.388, 18.261], [-4.438, 12.117, 19.517], [-1.447, 9.995, 19.484], [1.564, 7.924, 19.533], [-6.678, 8.964, 19.541], [-3.688, 6.85, 19.489], [-0.704, 4.73, 19.52], [1.925, 5.265, 19.595], [-4.044, 9.465, 19.578], [-1.087, 7.378, 19.597], [-0.338, 2.11, 19.6], [-6.306, 6.314, 19.596], [-3.321, 4.208, 19.591], [-5.173, 7.894, 20.879], [-2.211, 5.785, 20.878], [0.797, 3.68, 20.88], [-2.927, 11.052, 20.868], [0.039, 8.958, 20.877], [3.05, 6.844, 20.875], [-4.061, 9.481, 22.169], [-1.083, 7.367, 22.176], [1.93, 5.258, 22.171], [-6.309, 6.315, 22.167], [-3.331, 4.204, 22.18], [-0.324, 2.098, 22.177], [-6.691, 8.947, 22.25], [-3.696, 6.841, 22.271], [-0.703, 4.736, 22.254], [-4.441, 12.108, 22.239], [-1.449, 10.005, 22.264], [1.547, 7.896, 22.247], [-4.834, 5.25, 23.568], [-1.837, 3.143, 23.555], [-7.821, 7.354, 23.539], [-2.572, 8.44, 23.566], [0.431, 6.32, 23.544], [-5.555, 10.534, 23.547], [-3.7, 6.844, 24.848], [-0.711, 4.733, 24.82], [-6.675, 8.943, 24.817], [-1.455, 10.008, 24.876], [1.547, 7.891, 24.839], [-4.438, 12.108, 24.844], [-6.334, 6.312, 24.93], [-3.347, 4.177, 24.946], [-0.322, 2.078, 24.914], [-4.063, 9.499, 24.959], [-1.076, 7.362, 24.912], [1.949, 5.282, 24.912]]}}, {"contact_face": "(110)", "contact_strains_percent": [-2.2, -2.9], "area_angstrom2": 56.9, "formula": "Cd26Co22Se12Si42Te14", "electron_barrier_eV": -0.05, "hole_barrier_eV": 1.15, "interface_energy_J_per_m2": null, "k_mesh": [4, 4, 1], "largest_force_eV_per_angstrom": 0.083, "relaxation_settled": true, "thickest_mixed_layer_angstrom": 0.0, "contact_atoms": 64, "contact_atoms_over_3.6_angstrom_from_the_semiconductors": 45, "structure_from_the_learned_potential": {"lattice_angstrom": [[0.0, 6.324, 0.0], [-9.002, 0.0, 0.0], [3.07, 2.231, 43.166]], "species": ["Si", "Co", "Si", "Si", "Co", "Si", "Co", "Si", "Si", "Si", "Si", "Si", "Si", "Co", "Co", "Si", "Si", "Co", "Co", "Cd", "Cd", "Te", "Te", "Cd", "Se", "Se", "Cd", "Te", "Te", "Cd", "Cd", "Se", "Cd", "Se", "Cd", "Cd", "Te", "Cd", "Te", "Se", "Cd", "Se", "Cd", "Cd", "Te", "Cd", "Te", "Se", "Cd", "Se", "Cd", "Cd", "Te", "Cd", "Te", "Se", "Cd", "Se", "Cd", "Cd", "Cd", "Te", "Te", "Cd", "Se", "Se", "Cd", "Te", "Cd", "Te", "Cd", "Co", "Co", "Si", "Si", "Co", "Si", "Si", "Si", "Si", "Si", "Si", "Si", "Si", "Si", "Si", "Co", "Co", "Co", "Co", "Co", "Co", "Si", "Si", "Si", "Si", "Si", "Si", "Co", "Co", "Co", "Si", "Si", "Si", "Si", "Si", "Si", "Co", "Co", "Co", "Si", "Si", "Si", "Si", "Si", "Si"], "cartesian_positions_angstrom": [[-3.569, 3.705, -17.864], [-7.287, 5.716, -17.844], [-1.96, 1.435, -17.831], [-5.035, 5.705, -17.804], [-4.232, 1.538, -17.763], [-6.527, 1.535, -17.751], [-1.316, 3.589, -17.727], [-8.0, 3.572, -17.728], [-0.548, 5.727, -17.737], [-3.534, 0.353, -16.016], [-8.011, 0.392, -15.97], [-5.079, 2.622, -15.954], [-0.431, 2.613, -15.896], [-4.272, 4.66, -15.886], [-2.767, 2.525, -15.852], [-6.552, 4.713, -15.869], [-2.005, 4.716, -15.836], [-7.252, 2.519, -15.748], [-1.261, 0.49, -15.733], [-4.799, 5.888, -13.595], [-9.0, 5.979, -13.519], [-2.417, 1.51, -13.5], [-6.797, 1.617, -13.407], [-2.211, 3.35, -11.275], [-8.979, 4.764, -11.219], [-4.481, 4.758, -11.211], [-6.71, 3.316, -11.168], [-2.26, 1.609, -9.062], [-6.745, 1.58, -8.976], [-4.492, 6.23, -8.951], [-0.014, 6.265, -8.948], [-4.492, 4.732, -6.745], [-6.753, 3.281, -6.725], [-0.01, 4.739, -6.756], [-2.248, 3.245, -6.754], [-4.501, 6.213, -4.5], [-6.751, 1.58, -4.5], [0.0, 6.213, -4.5], [-2.25, 1.58, -4.5], [-4.501, 4.744, -2.25], [-6.751, 3.273, -2.25], [0.0, 4.744, -2.25], [-2.25, 3.273, -2.25], [-4.501, 6.213, 0.0], [-6.751, 1.58, 0.0], [0.0, 6.213, 0.0], [-2.25, 1.58, 0.0], [-4.501, 4.744, 2.25], [-6.751, 3.273, 2.25], [0.0, 4.744, 2.25], [-2.25, 3.273, 2.25], [-4.501, 6.213, 4.5], [-6.751, 1.58, 4.5], [0.0, 6.213, 4.5], [-2.25, 1.58, 4.5], [-4.49, 4.723, 6.732], [-6.762, 3.285, 6.728], [-0.02, 4.74, 6.753], [-2.247, 3.229, 6.77], [-4.469, 6.239, 8.922], [-0.052, 6.255, 8.956], [-6.757, 1.544, 8.943], [-2.263, 1.639, 9.106], [-6.708, 3.308, 11.103], [-4.496, 4.758, 11.165], [-8.98, 4.736, 11.202], [-2.236, 3.366, 11.39], [-6.775, 1.667, 13.379], [-8.964, 6.008, 13.476], [-2.39, 1.393, 13.497], [-4.824, 5.902, 13.538], [-1.196, 0.625, 15.679], [-7.189, 2.62, 15.718], [-1.95, 4.747, 15.807], [-6.497, 4.816, 15.817], [-4.229, 4.817, 15.831], [-0.453, 2.793, 15.837], [-7.966, 0.508, 15.91], [-3.447, 0.542, 15.899], [-4.953, 2.748, 15.908], [-7.92, 3.681, 17.666], [-0.504, 5.896, 17.655], [-1.918, 1.629, 17.665], [-6.475, 1.649, 17.692], [-3.455, 3.788, 17.723], [-4.973, 5.796, 17.74], [-4.195, 1.623, 17.684], [-7.231, 5.833, 17.781], [-1.192, 3.758, 17.772], [-4.21, 4.788, 19.657], [-1.211, 0.586, 19.58], [-7.202, 2.673, 19.61], [-4.94, 2.655, 19.614], [-1.947, 4.776, 19.663], [-7.949, 0.544, 19.67], [-6.469, 4.808, 19.673], [-3.468, 0.595, 19.62], [-0.46, 2.72, 19.656], [-4.208, 1.63, 21.513], [-1.202, 3.751, 21.571], [-7.211, 5.832, 21.587], [-4.945, 5.817, 21.569], [-1.946, 1.618, 21.508], [-7.937, 3.698, 21.552], [-6.466, 1.644, 21.538], [-3.467, 3.765, 21.569], [-0.472, 5.886, 21.525], [-4.206, 4.792, 23.518], [-1.216, 0.606, 23.429], [-7.194, 2.653, 23.485], [-4.937, 2.657, 23.426], [-1.944, 4.782, 23.463], [-7.947, 0.538, 23.476], [-6.462, 4.81, 23.486], [-3.469, 0.601, 23.421], [-0.461, 2.719, 23.455]]}, "structure_relaxed_in_r2scan": {"lattice_angstrom": [[0.0, 6.324, 0.0], [-9.002, 0.0, 0.0], [3.075, 2.233, 43.191]], "species": ["Si", "Co", "Si", "Si", "Co", "Si", "Co", "Si", "Si", "Si", "Si", "Si", "Si", "Co", "Co", "Si", "Si", "Co", "Co", "Cd", "Cd", "Te", "Te", "Cd", "Se", "Se", "Cd", "Te", "Te", "Cd", "Cd", "Se", "Cd", "Se", "Cd", "Cd", "Te", "Cd", "Te", "Se", "Cd", "Se", "Cd", "Cd", "Te", "Cd", "Te", "Se", "Cd", "Se", "Cd", "Cd", "Te", "Cd", "Te", "Se", "Cd", "Se", "Cd", "Cd", "Cd", "Te", "Te", "Cd", "Se", "Se", "Cd", "Te", "Cd", "Te", "Cd", "Co", "Co", "Si", "Si", "Co", "Si", "Si", "Si", "Si", "Si", "Si", "Si", "Si", "Si", "Si", "Co", "Co", "Co", "Co", "Co", "Co", "Si", "Si", "Si", "Si", "Si", "Si", "Co", "Co", "Co", "Si", "Si", "Si", "Si", "Si", "Si", "Co", "Co", "Co", "Si", "Si", "Si", "Si", "Si", "Si"], "cartesian_positions_angstrom": [[-3.573, 3.709, -17.864], [-7.3, 5.711, -17.838], [-1.973, 1.443, -17.826], [-5.053, 5.7, -17.838], [-4.239, 1.542, -17.771], [-6.534, 1.536, -17.76], [-1.314, 3.585, -17.736], [-8.01, 3.557, -17.746], [-0.555, 5.735, -17.756], [-3.542, 0.37, -16.014], [-8.018, 0.389, -15.98], [-5.071, 2.627, -15.974], [-0.432, 2.607, -15.893], [-4.316, 4.684, -15.906], [-2.745, 2.511, -15.802], [-6.586, 4.711, -15.862], [-2.046, 4.713, -15.882], [-7.252, 2.518, -15.748], [-1.272, 0.477, -15.728], [-4.794, 5.877, -13.592], [-8.953, 5.957, -13.537], [-2.388, 1.472, -13.476], [-6.771, 1.635, -13.376], [-2.196, 3.335, -11.304], [-8.973, 4.764, -11.2], [-4.459, 4.75, -11.176], [-6.7, 3.334, -11.18], [-2.252, 1.612, -9.046], [-6.741, 1.58, -8.972], [-4.486, 6.229, -8.956], [-0.012, 6.263, -8.954], [-4.49, 4.736, -6.73], [-6.748, 3.287, -6.741], [-0.003, 4.742, -6.744], [-2.245, 3.262, -6.764], [-4.501, 6.213, -4.5], [-6.751, 1.58, -4.5], [0.0, 6.213, -4.5], [-2.25, 1.58, -4.5], [-4.501, 4.744, -2.25], [-6.751, 3.273, -2.25], [0.0, 4.744, -2.25], [-2.25, 3.273, -2.25], [-4.501, 6.213, 0.0], [-6.751, 1.58, 0.0], [0.0, 6.213, 0.0], [-2.25, 1.58, 0.0], [-4.501, 4.744, 2.25], [-6.751, 3.273, 2.25], [0.0, 4.744, 2.25], [-2.25, 3.273, 2.25], [-4.501, 6.213, 4.5], [-6.751, 1.58, 4.5], [0.0, 6.213, 4.5], [-2.25, 1.58, 4.5], [-4.49, 4.726, 6.719], [-6.763, 3.295, 6.742], [-0.019, 4.746, 6.747], [-2.246, 3.241, 6.785], [-4.469, 6.245, 8.922], [-0.058, 6.254, 8.973], [-6.763, 1.545, 8.942], [-2.264, 1.646, 9.109], [-6.721, 3.327, 11.108], [-4.505, 4.758, 11.137], [-8.995, 4.731, 11.202], [-2.257, 3.367, 11.422], [-6.798, 1.678, 13.343], [-8.968, 5.894, 13.553], [-2.39, 1.36, 13.469], [-4.856, 5.899, 13.534], [-1.192, 0.623, 15.676], [-7.191, 2.639, 15.696], [-1.964, 4.751, 15.796], [-6.493, 4.797, 15.803], [-4.236, 4.82, 15.824], [-0.44, 2.792, 15.832], [-7.978, 0.534, 15.909], [-3.439, 0.552, 15.876], [-4.945, 2.736, 15.899], [-7.932, 3.681, 17.684], [-0.492, 5.89, 17.669], [-1.917, 1.613, 17.666], [-6.471, 1.661, 17.699], [-3.451, 3.793, 17.726], [-4.965, 5.799, 17.754], [-4.194, 1.627, 17.669], [-7.211, 5.837, 17.723], [-1.199, 3.75, 17.735], [-4.204, 4.791, 19.657], [-1.199, 0.584, 19.584], [-7.192, 2.674, 19.622], [-4.938, 2.646, 19.62], [-1.944, 4.763, 19.655], [-7.943, 0.537, 19.65], [-6.466, 4.82, 19.65], [-3.456, 0.607, 19.618], [-0.452, 2.731, 19.647], [-4.2, 1.624, 21.53], [-1.199, 3.748, 21.569], [-7.2, 5.839, 21.576], [-4.941, 5.804, 21.579], [-1.948, 1.607, 21.505], [-7.937, 3.69, 21.557], [-6.458, 1.658, 21.543], [-3.464, 3.772, 21.572], [-0.463, 5.893, 21.533], [-4.198, 4.781, 23.52], [-1.211, 0.612, 23.428], [-7.201, 2.655, 23.498], [-4.948, 2.644, 23.439], [-1.943, 4.777, 23.472], [-7.95, 0.524, 23.48], [-6.456, 4.817, 23.491], [-3.465, 0.603, 23.448], [-0.46, 2.731, 23.467]]}}], "notes_on_the_results": {"why_null": "Values of interface_energy_J_per_m2 and interface_energy_with_no_reservoir_J_per_m2 that aren't known to be sound are left out.", "notes": ["in cell 2 the two interfaces together are rich in the semiconductor's anions, as the search could choose among a face's endings and add atoms; a real contact with fewer to draw on could have another barrier", "at electron barriers under 0.14 eV the Fermi level is inside r²SCAN's own conduction band, whose electrons may hold the barrier up", "the search could add or remove atoms at the chemical potentials given, as if from a reservoir"]}, "run_times": ["structure search with the learned potential PET-MAD, 3 runs (116 to 177 atoms): 783 to 1,447 s each on 16 vCPUs (AMD EPYC).", "r²SCAN relaxation in our DFT code, 3 runs (116 to 177 atoms): 113 to 567 s each on 16 vCPUs (AMD EPYC).", "r²SCAN single point in our DFT code (175 atoms): 1,044 s on 16 vCPUs (AMD EPYC).", "r²SCAN single point in our DFT code, 2 runs (116 to 177 atoms): 184 to 878 s each on 16 vCPUs (AMD EPYC, Intel Xeon)."]}